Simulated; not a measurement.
{"defect": "interstitial O", "place": "0.3 Å into the 4H-SiC from interface 1, the Si face, (0001), of 4H-SiC under SiO₂", "stack": "SiO₂ on the polar faces of 4H-SiC (model 3)", "series": ["interstitial O in a stack of SiO₂ on the polar faces of 4H-SiC (model 3), by its depth at interface 1, the Si face, (0001), of 4H-SiC under SiO₂"], "model": "The clean cell has 280 atoms and is 11.1 × 11.1 Å in the plane. It repeats 15 Å of 4H-SiC and 12 Å of amorphous SiO₂, with no vacuum. In the plane the 4H-SiC has r²SCAN's lattice constant (a = 3.078 Å). The film is one small, fully bonded network of about 2.2 g/cm³, which stands in for the glass. Interface 1 has 11 Si–O bonds to the film, with one C adatom on a hollow between three Si (the H3 site). Interface 2 has six C–Si and three C–O bonds to the film. The cell is one of 48 networks that were annealed by switching bonds under a model of springs, with eight H atoms on chosen sorts of site. The learned potential PET-MAD relaxed the lowest, and r²SCAN chose among eight for a low energy, a clean gap, a small field in the channel and a usual density. The cell was aged until 47 anneals and pushes with PET-MAD proposed nothing that r²SCAN put 0.01 eV lower. r²SCAN then relaxed its atoms and its period. A real interface has many local structures, and this is only one.", "method": "Plane-wave PAW DFT in our DFT code, with waves that fade out about a cutoff of 510 eV and end at 561, the one k-point (¼, ¼, ¼) and 0.01 eV of Gaussian smearing. The meta-GGA r²SCAN and the screened hybrid HSE06 each relaxed all the atoms, at a fixed lattice. The learned potential PET-MAD, which knows no charge, relaxed 80 starts near this site and proposed 31 forms. Rough neutral single points, and then the relaxed states' orbitals, suggested which charges could be stable with the Fermi level between about -1.6 and 4.7 eV on HSE06's scale below. No charge past ±4 was tried, nor past ±2 in a cell that differs from the clean one only by an O atom or an added H. r²SCAN relaxed the likeliest forms, and some that were built by rule, with the charge +2, +1, 0, −1 or −2. In each charge that it held, it also relaxed any new form among the lowest two that another learned potential found from those forms and 32 or more distortions. That search had two rounds, whose starts and forms are counted together, repeats included. The second had more and other distortions, and handed up to twice as many forms to r²SCAN. HSE06 relaxed the lowest of them and further starts, with the charge +1, 0, −1 or −2. Each charge's lowest state was then solved again, in every functional, with a free spin and a search for lower electronic states. A charge counts only if it stays at the defect. Its periodic images are removed by this study's own solution of Komsa and Pasquarello's model, with a Gaussian charge and a fitted dipole between layers of calculated permittivity, lined up at the far atoms. As a check, HSE06 relaxed each state again in a cell of twice the area, without that search. A layer's band edges are calculated apart, in the same functional on a k-mesh, and lined up by the potential at its inner atoms. They are the bulk material's, and lack a thin layer's confinement, though a monolayer's are those of the lone sheet. A crystal's have r²SCAN's shift from spin–orbit coupling, which nothing else has, and a glass's lie in the tails of its bands. No energy has vibrations or temperature.", "known_errors": "Against 10 measured levels of dangling bonds at Si and SiC under SiO₂, HSE06 was 0.58 eV off on average (28% of the gap). That failed our check, as it did no better between like cases than predicting no change. On Si its +1/0 levels were on average 0.31 eV too low (28%), and its 0/−1 levels 0.13 eV too high (12%). On SiC those of a C adatom over a second-layer C, which may not be the measured centre, were 2.01 eV too high (62%). On the hollow site, which was tried afterwards, its +1/0 level was 0.43 eV too low (13%), and its 0/−1 level 0.92 eV too high (28%). Against 46 measured levels of main-group defects in bulk crystals, placed in the middle of such stacks' channels, HSE06 gave a value for 43, and was 0.13 eV off on average (7% of the gap). That missed our marks, but beat predicting no change between like cases. Against 24 measured levels of transition metals placed likewise, HSE06 was 0.18 eV off on average (13% of the gap). That passed our check. Against 9 measured levels in insulators, which are less surely assigned, HSE06 gave a value for 7, and was 0.54 eV off on average (8% of the insulator's calculated gap), mostly too low. That missed our marks, but beat predicting no change between like cases. Against 36 measured valence offsets at insulators, HSE06 was 0.73 eV off on average (36% of their size), mostly too low. That missed our marks, but beat predicting no change between like cases. HSE06's isotropic hyperfine couplings were a median of 22% from 9 measured ones. That missed our marks, but beat predicting no change between like cases. This stack's HSE06 barrier for holes from 4H-SiC into amorphous SiO₂, at its (0001) face, is 0.30 eV (11%) under the median of 4 laboratories' measurements, which span 1.1 eV. This stack's HSE06 barrier for electrons from the valence edge of 4H-SiC into amorphous SiO₂, at its (0001) face, is 1.05 eV (18%) under one laboratory's measurement. A 4×4 k-mesh moved r²SCAN's formation energies of seven defects by up to 0.03 eV (about 1%) in a stack on Si that is 12 Å wide, and a Si vacancy's by 0.18 eV (about 5%) in one of 11 Å. The search for forms had one round unless the method says two, and it can miss a lower one, above all in a glass. After one round, a harder search put some charge over 0.1 eV lower in r²SCAN in 18 of 70 random defects, by 0.55 eV on average (19% of those formation energies) and up to 1.3. After two, a third round did so in 8 of 50 others, by 0.47 eV on average (23% of those formation energies) and up to 1.0. A state with fewer than two unpaired electrons had our DFT code's light search for lower electronic states, and its standard one lowered none of 180 such states. In 139 defects, VASP's r²SCAN levels on the same structures differed by 0.02 eV on average (0.8% of the first layer's HSE06 gap).", "notes": ["In HSE06's charge 0 the added atom has displaced one of the stack's own, which leaves O261 as the interstitial. ", "The defect may have further levels in its own layer's wider gap, since a charge whose orbital lies in the bands of 4H-SiC can't be kept on it here.", "In charge −1 it lies 2.9 Å into the amorphous SiO₂ from interface 1, the Si face, (0001), of 4H-SiC under SiO₂.", "In charge −2 it lies 3.0 Å into the amorphous SiO₂ from interface 1, the Si face, (0001), of 4H-SiC under SiO₂."], "conventions": "Edges, levels and orbitals count from each functional's own valence edge of 4H-SiC, where that layer comes nearest to the defect. A formation energy has the Fermi level there, and exchanges atoms with O₂ molecules. Atoms keep their numbers in the clean stack. The near atoms' places count from the defect's centre, with z across the layers. Each is at its periodic image nearest that, so a bond may cross the cell's edge. An IAO charge is an atom's charge in our DFT code's intrinsic atomic orbitals. A distortion includes any shift of whole layers against each other, which so small a cell can exaggerate.", "band_edges_eV": {"HSE06": {"4H-SiC": {"valence": 0.0, "conduction": 3.13}, "amorphous SiO₂": {"valence": -2.61, "conduction": 4.87}}, "HISS": {"4H-SiC": {"valence": 0.0, "conduction": 3.67}, "amorphous SiO₂": {"valence": -2.97, "conduction": 5.57}}, "TASK": {"4H-SiC": {"valence": 0.0, "conduction": 2.96}, "amorphous SiO₂": {"valence": -2.41, "conduction": 6.09}}, "r²SCAN": {"4H-SiC": {"valence": 0.0, "conduction": 2.6}, "amorphous SiO₂": {"valence": -2.16, "conduction": 4.2}}, "G₀W₀ from HSE06, in the bulk crystal, on HSE06's scale, with no like correction to the defect's levels": {"known_error": "G₀W₀'s edges aren't shown to be better than the hybrids'. It has no vertex terms or vibrations, its gap of Si is 1.41 eV, or 26% over the 1.12 measured at room temperature, and a start from r²SCAN made seven crystals' gaps 6 to 15% narrower.", "4H-SiC": {"valence": -0.68, "conduction": 3.01}}}, "lowest held charges as the Fermi level rises through the gap of 4H-SiC": {"HSE06": ["0", "−2"], "HISS": ["0", "−2"], "TASK": ["0", "−2"], "r²SCAN": ["0", "−2"]}, "charge_transition_levels": [{"charges": "0/−1", "eV": {"HSE06": 1.87, "HISS": 2.31, "TASK": 0.84, "r²SCAN": 1.23}, "against 4H-SiC": {"in the gap": ["HSE06", "HISS", "TASK", "r²SCAN"]}, "in_HSE06": {"both_charges_can_be_the_lowest": false, "mass_weighted_distortion_angstrom_root_u": 17.5, "note": "The two charges differ in their bonds, so the distortion and any relaxation energy include that rebonding, which may have a barrier.", "from the edges of 4H-SiC, eV": {"over_valence": 1.87, "under_conduction": 1.26}, "from the edges of amorphous SiO₂, eV": {"over_valence": 4.48, "under_conduction": 2.99}, "eV in a cell of twice the area": 2.0}}, {"charges": "0/−2", "eV": {"HSE06": 1.61, "HISS": 2.05, "TASK": 0.69, "r²SCAN": 1.02}, "against 4H-SiC": {"in the gap": ["HSE06", "HISS", "TASK", "r²SCAN"]}, "in_HSE06": {"both_charges_can_be_the_lowest": true, "mass_weighted_distortion_angstrom_root_u": 18.7, "note": "The two charges differ in their bonds, so the distortion and any relaxation energy include that rebonding, which may have a barrier.", "from the edges of 4H-SiC, eV": {"over_valence": 1.61, "under_conduction": 1.52}, "from the edges of amorphous SiO₂, eV": {"over_valence": 4.22, "under_conduction": 3.25}, "eV in a cell of twice the area": 1.71}}, {"charges": "−1/−2", "eV": {"HSE06": 1.35, "HISS": 1.78, "TASK": 0.54, "r²SCAN": 0.81}, "against 4H-SiC": {"in the gap": ["HSE06", "HISS", "TASK", "r²SCAN"]}, "in_HSE06": {"both_charges_can_be_the_lowest": false, "mass_weighted_distortion_angstrom_root_u": 7.7, "note": "The two charges differ in their bonds, so the distortion and any relaxation energy include that rebonding, which may have a barrier.", "from the edges of 4H-SiC, eV": {"over_valence": 1.35, "under_conduction": 1.78}, "from the edges of amorphous SiO₂, eV": {"over_valence": 3.96, "under_conduction": 3.51}, "eV in a cell of twice the area": 1.43}}], "U = E(q+1) + E(q−1) − 2E(q), in eV, by q": {"−1": {"HSE06": -0.52, "HISS": -0.52, "TASK": -0.3, "r²SCAN": -0.42}}, "charge_states": [{"charge": "0", "formation_energy_eV": {"HSE06": 1.0, "HISS": 0.78, "r²SCAN": 0.94}, "in_HSE06": {"net_spin_moment_mu_B": 0, "atoms": [{"atom": "O281", "bonds_angstrom": {"Si194": 1.611, "Si198": 1.699}, "bond_angles_degrees": [110.5], "iao_charge": -0.91}, {"atom": "C159", "bonds_angstrom": {"O261": 1.421, "Si180": 1.868, "Si175": 1.895, "Si144": 1.964}, "bond_angles_degrees": [88.6, 100.4, 108.6, 111.5, 123.0, 124.4], "iao_charge": -0.61, "iao_charge_in_the_clean_stack": -1.05}, {"atom": "Si166", "bonds_angstrom": {"O261": 1.593, "O265": 1.606, "C151": 1.818, "C152": 1.824}, "bond_angles_degrees": [90.7, 105.1, 110.9, 113.4, 114.1, 118.6], "iao_charge": 1.45, "iao_charge_in_the_clean_stack": 1.26}, {"atom": "Si194", "bonds_angstrom": {"O265": 1.601, "O281": 1.611, "O248": 1.614, "O253": 1.647}, "bond_angles_degrees": [92.1, 100.3, 110.2, 112.9, 113.2, 125.3], "iao_charge": 1.81, "iao_charge_in_the_clean_stack": 1.81}, {"atom": "O261", "bonds_angstrom": {"C159": 1.421, "Si166": 1.593}, "bond_angles_degrees": [123.5], "iao_charge": -0.65, "iao_charge_in_the_clean_stack": -0.92}, {"atom": "Si198", "bonds_angstrom": {"O243": 1.619, "O223": 1.62, "O233": 1.691, "O281": 1.699}, "bond_angles_degrees": [95.1, 100.9, 103.2, 104.3, 115.3, 138.4], "iao_charge": 1.8, "iao_charge_in_the_clean_stack": 1.81}, {"atom": "O265", "bonds_angstrom": {"Si194": 1.601, "Si166": 1.606}, "bond_angles_degrees": [137.4], "iao_charge": -0.91, "iao_charge_in_the_clean_stack": -0.91}], "new_bonds_angstrom": {"C159–O261": 1.42, "Si166–O265": 1.61, "Si194–O281": 1.61, "Si198–O281": 1.7}, "broken_bonds_angstrom": {"C159–Si166": 2.66, "Si194–O261": 3.65, "Si198–O265": 2.31}, "largest_move_of_a_host_atom_angstrom": {"within 5 Å": 1.9, "beyond": 0.32}, "included_correction_for_periodic_images_eV": 0.0, "near_atoms_angstrom": {"O281": [0.0, 0.0, 0.0], "Si194": [-0.72, 1.16, -0.86], "Si198": [0.16, -1.42, -0.92], "O265": [-1.24, 0.1, -1.95], "O243": [0.75, -2.31, 0.29], "O223": [1.26, -0.94, -2.02], "O248": [-1.91, 1.83, -0.01], "O238": [0.74, -0.89, 2.61], "O253": [0.05, 2.23, -1.84], "Si214": [0.66, -2.35, 1.9], "O233": [-0.82, -2.48, -1.79], "O225": [2.12, 1.37, 2.13], "Si216": [1.52, 0.37, 3.26], "Si166": [-1.63, 0.11, -3.51], "Si167": [1.12, -0.75, -3.64], "O219": [-0.76, -3.05, 2.34], "O269": [0.78, 4.11, -0.01], "O261": [-3.11, -0.35, -3.16], "C151": [-0.6, -1.2, -4.25], "C152": [-1.53, 1.79, -4.2], "C159": [-4.12, -0.54, -4.14], "Si180": [-4.33, -2.29, -3.53], "Si175": [-5.29, 0.89, -3.7], "Si144": [-3.77, -0.48, -6.07]}}, "change of HSE06's formation energy in a cell of twice the area, eV": -0.12, "higher_forms_without_the_electronic_search": {"r²SCAN": [{"eV_higher": 0.36, "net_spin_moment_mu_B": 0, "new_bonds_angstrom": {"Si194–O281": 1.61, "Si198–O281": 1.62, "O233–O265": 1.47}, "broken_bonds_angstrom": {"Si194–O265": 3.21, "Si198–O233": 2.47}}, {"eV_higher": 0.89, "net_spin_moment_mu_B": 0, "new_bonds_angstrom": {"Si194–O281": 1.65, "O265–O281": 1.5}, "broken_bonds_angstrom": {"Si194–O265": 2.28}}, {"eV_higher": 0.95, "net_spin_moment_mu_B": 0, "new_bonds_angstrom": {"Si190–O281": 1.66, "O225–O281": 1.46}, "broken_bonds_angstrom": {"Si190–O225": 2.58}}, {"eV_higher": 1.07, "net_spin_moment_mu_B": 0, "new_bonds_angstrom": {"Si216–O281": 1.64, "O238–O281": 1.46}, "broken_bonds_angstrom": {"Si216–O238": 2.48}}, {"eV_higher": 1.58, "net_spin_moment_mu_B": 0, "new_bonds_angstrom": {"Si198–O281": 1.67, "O243–O281": 1.51}}, {"eV_higher": 1.89, "net_spin_moment_mu_B": 0, "new_bonds_angstrom": {"Si194–O281": 1.9, "Si198–O281": 1.69, "O265–O281": 1.5}, "broken_bonds_angstrom": {"Si198–O265": 2.8}}]}}, {"charge": "−1", "formation_energy_eV": {"HSE06": 2.87, "HISS": 3.09, "r²SCAN": 2.17}, "in_HSE06": {"net_spin_moment_mu_B": 1, "atoms": [{"atom": "O281", "bonds_angstrom": {"Si194": 1.571, "Si191": 1.697}, "bond_angles_degrees": [125.7], "iao_charge": -0.91}, {"atom": "O248", "bonds_angstrom": {"Si191": 1.686}, "iao_charge": -0.55, "iao_charge_in_the_clean_stack": -0.91}, {"atom": "Si194", "bonds_angstrom": {"O281": 1.571, "O265": 1.614, "O261": 1.627, "O253": 1.661}, "bond_angles_degrees": [101.1, 107.0, 107.5, 111.7, 113.7, 115.2], "iao_charge": 1.8, "iao_charge_in_the_clean_stack": 1.81}], "new_bonds_angstrom": {"Si191–O281": 1.7, "Si194–O281": 1.57}, "broken_bonds_angstrom": {"Si194–O248": 3.4}, "largest_move_of_a_host_atom_angstrom": {"within 5 Å": 1.99, "beyond": 0.2}, "hirshfeld_spins": {"O248": 0.85}, "hyperfine_couplings_MHz": [{"atom": "O248", "isotope": "O-17", "isotropic": -44.0, "principal_values": [-319.8, 93.1, 94.6]}, {"atom": "O273", "isotope": "O-17", "isotropic": -30.8, "principal_values": [-48.6, -22.0, -21.9]}, {"atom": "Si191", "isotope": "Si-29", "isotropic": 38.6, "principal_values": [36.8, 39.2, 39.9]}, {"atom": "O281", "isotope": "O-17", "isotropic": -18.8, "principal_values": [-38.5, -9.0, -9.0]}], "localised_orbitals": [{"eV": 3.59, "spin": "down", "filling": 0.0, "share_on_the_near_atoms": 0.93, "largest_shares": {"O248": 0.78}}], "included_correction_for_periodic_images_eV": 0.17, "near_atoms_angstrom": {"O265": [-0.52, -0.34, -0.24], "Si194": [-1.19, 0.91, -1.01], "Si198": [0.13, -1.63, -0.96], "O243": [0.88, -2.35, 0.27], "O223": [1.15, -0.98, -2.03], "O253": [-0.14, 1.82, -1.92], "O281": [-2.0, 1.74, 0.04], "O238": [0.76, -0.8, 2.51], "O261": [-2.17, 0.14, -2.06], "Si214": [0.72, -2.29, 1.88], "O233": [-0.85, -2.63, -1.83], "O225": [2.09, 1.49, 2.13], "Si216": [1.51, 0.45, 3.23], "O219": [-0.69, -3.0, 2.3], "Si167": [1.05, -0.77, -3.64], "O269": [0.75, 4.06, -0.06], "Si166": [-2.07, 0.03, -3.67], "Si191": [-3.12, 2.97, -0.32], "O248": [-4.31, 1.82, -0.02]}}, "change of HSE06's formation energy in a cell of twice the area, eV": 0.0, "higher_forms_without_the_electronic_search": {"HSE06": [{"eV_higher": 0.13, "net_spin_moment_mu_B": 1, "new_bonds_angstrom": {"Si194–O281": 1.69}}], "r²SCAN": [{"eV_higher": 0.11, "net_spin_moment_mu_B": 1, "new_bonds_angstrom": {"Si194–O281": 1.68}}, {"eV_higher": 0.37, "net_spin_moment_mu_B": 1, "new_bonds_angstrom": {"Si194–O281": 1.58, "Si198–O281": 1.75}, "broken_bonds_angstrom": {"Si194–O265": 3.02}}, {"eV_higher": 0.76, "net_spin_moment_mu_B": 1, "new_bonds_angstrom": {"Si194–O281": 1.58, "Si198–O281": 1.67, "Si214–O265": 1.73}, "broken_bonds_angstrom": {"Si194–O265": 3.75}}]}}, {"charge": "−2", "formation_energy_eV": {"HSE06": 4.22, "HISS": 4.87, "r²SCAN": 2.97}, "in_HSE06": {"net_spin_moment_mu_B": 0, "atoms": [{"atom": "O281", "bonds_angstrom": {"Si194": 1.572, "Si191": 1.692}, "bond_angles_degrees": [123.0], "iao_charge": -0.92}, {"atom": "Si194", "bonds_angstrom": {"O281": 1.572, "O265": 1.61, "O261": 1.634, "O253": 1.664}, "bond_angles_degrees": [100.8, 105.5, 108.0, 112.1, 114.0, 116.1], "iao_charge": 1.8, "iao_charge_in_the_clean_stack": 1.81}, {"atom": "O248", "bonds_angstrom": {"Si195": 1.585, "Si191": 1.705}, "bond_angles_degrees": [148.9], "iao_charge": -0.93, "iao_charge_in_the_clean_stack": -0.91}, {"atom": "Si195", "bonds_angstrom": {"O248": 1.585, "O277": 1.605, "O275": 1.622, "O250": 1.634}, "bond_angles_degrees": [105.6, 105.9, 107.4, 109.1, 113.6, 115.3], "iao_charge": 1.83, "iao_charge_in_the_clean_stack": 1.84}, {"atom": "O249", "bonds_angstrom": {"Si213": 1.538}, "iao_charge": -1.05, "iao_charge_in_the_clean_stack": -0.93}], "new_bonds_angstrom": {"Si191–O281": 1.69, "Si194–O281": 1.57, "Si195–O248": 1.58}, "broken_bonds_angstrom": {"Si194–O248": 3.31, "Si195–O249": 3.2}, "largest_move_of_a_host_atom_angstrom": {"within 5 Å": 1.93, "beyond": 0.5}, "included_correction_for_periodic_images_eV": 0.63, "near_atoms_angstrom": {"O265": [-0.48, -0.34, -0.22], "Si194": [-1.14, 0.92, -0.98], "Si198": [0.18, -1.64, -0.93], "O223": [1.17, -0.97, -2.03], "O243": [0.94, -2.35, 0.28], "O281": [-1.88, 1.8, 0.1], "O253": [-0.11, 1.82, -1.92], "O238": [0.78, -0.83, 2.56], "O261": [-2.14, 0.16, -2.02], "Si214": [0.78, -2.31, 1.9], "O233": [-0.82, -2.63, -1.82], "O225": [2.19, 1.45, 2.17], "Si216": [1.61, 0.4, 3.26], "O219": [-0.7, -2.99, 2.22], "Si167": [1.05, -0.77, -3.63], "O269": [0.73, 4.02, -0.08], "Si166": [-2.06, 0.03, -3.63], "Si191": [-3.12, 2.87, -0.3], "O249": [3.72, -1.22, 2.06], "O248": [-4.25, 1.61, -0.12], "O250": [-4.22, 0.0, 2.07], "Si195": [-5.08, 0.65, 0.84], "O275": [4.78, 1.47, 1.48], "Si213": [3.86, -1.18, 3.59], "O277": [5.57, -0.6, -0.07]}}, "change of HSE06's formation energy in a cell of twice the area, eV": 0.08, "higher_forms_without_the_electronic_search": {"r²SCAN": [{"eV_higher": 1.22, "net_spin_moment_mu_B": 0, "new_bonds_angstrom": {"Si194–O281": 1.61, "Si198–O281": 1.65, "Si218–O265": 1.76}, "broken_bonds_angstrom": {"Si194–O265": 4.19, "Si198–O223": 2.72}}, {"eV_higher": 1.4, "net_spin_moment_mu_B": 0, "new_bonds_angstrom": {"Si194–O281": 1.56, "Si198–O281": 1.72, "Si214–O265": 1.7}, "broken_bonds_angstrom": {"Si194–O265": 3.63}}, {"eV_higher": 1.46, "net_spin_moment_mu_B": 0, "new_bonds_angstrom": {"Si194–O281": 1.54}, "broken_bonds_angstrom": {"Si194–O253": 3.01}}]}}], "to_add_to_HSE06's_formation_energies_eV": {"with O from amorphous SiO₂ that is in equilibrium with the element Si": 4.29}, "charges_tried_and_not_held": {"HSE06": {"+1": "a hole lay in the stack's own filled states, wholly or in part"}, "r²SCAN": {"+2": "a hole lay in the stack's own filled states, wholly or in part", "+1": "a hole lay in the stack's own filled states, wholly or in part"}}, "agreement_of_the_functionals": {"formation_energies_of_one_sign": "3 of 3"}, "run_times": ["r²SCAN relaxation in our DFT code, 31 runs (280 to 281 atoms): 40 to 1,509 s each on 16 vCPUs (AMD EPYC, AMD EPYC 9755, Intel Xeon, Intel Xeon 6975P-C).", "search of the defect's forms with the learned potential PET-MAD, 2 runs (281 atoms): 729 to 854 s each on 16 vCPUs (AMD EPYC).", "r²SCAN single point with a search for lower states in our DFT code, 4 runs (280 to 281 atoms): 90 to 237 s each on 16 vCPUs (AMD EPYC, AMD EPYC 9755, Intel Xeon, Intel Xeon 6975P-C).", "r²SCAN rough single points on the proposed forms in our DFT code, 6 runs (281 atoms): 62 to 166 s each on 16 vCPUs (AMD EPYC, AMD EPYC 9755, Intel Xeon, Intel Xeon 6975P-C).", "relaxations with a learned potential, and not DFT, 6 runs (281 atoms): 9 to 25 s each on one shared H100.", "HSE06 relaxation in our DFT code, 7 runs (280 to 281 atoms): 263 to 4,934 s each on 16 vCPUs (AMD EPYC, AMD EPYC 9755, Intel Xeon, Intel Xeon 6975P-C).", "HSE06 single point with a search for lower states in our DFT code (280 atoms): 31 s on one H200.", "HSE06 single point with a search for lower states in our DFT code, 4 runs (281 atoms): 32 to 99 s each on one H100.", "HISS single point with a search for lower states in our DFT code, 3 runs (281 atoms): 50 to 59 s each on one H100.", "HISS single point with a search for lower states in our DFT code (280 atoms): 70 s on one H200.", "TASK single point with a search for lower states in our DFT code, 3 runs (281 atoms): 11 to 18 s each on one H100.", "TASK single point with a search for lower states in our DFT code (280 atoms): 89 s on 16 vCPUs (AMD EPYC).", "r²SCAN relaxation in our DFT code (280 atoms): 15 s on one H100.", "HSE06 relaxation in our DFT code (560 atoms): 70 s on one H200.", "HSE06 relaxation in our DFT code, 3 runs (561 atoms): 37 to 74 s each on one H100."]}